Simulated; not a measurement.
{"formula": "Tl2AgCuBr5", "space_group": "Cmc2_1", "property": "electric field gradients and quadrupole couplings", "method": {"name": "r²SCAN+U+rVV10 (U = 3 eV on Cu)", "program": "dft", "known_error": "In our tests on 74 crystals, none a known magnet or with a U, 83 quadrupole couplings lay typically 10% from the measured ones, but small ones can be far off, and in four salts with nearly degenerate d orbitals Fe's Mössbauer splittings were mostly 1.6 to 3 times too large."}, "notes": ["The gradients are for atoms at rest. Vzz is the tensor's principal value of largest size. A coupling is the size of eQVzz/h, for the isotope's tabulated quadrupole moment Q (Stone, IAEA, INDC(NDS)-0833, 2021). A site's number counts its element's sites in the structure's order.", "Spin–orbit coupling is left out, which can move the gradients at and beside Tl. In our tests it moved some heavy elements' by next to nothing, and Bi's in Bi₂Se₃ by over half.", "We haven't compared a gradient at Tl1 and Tl2 with measurement, so the known error doesn't cover it.", "The gradients are those of the magnetic state, whose order, uneven filling of the orbitals or slight distortion can give a site a gradient or an asymmetry that the structure's symmetry forbids. Where it makes a site's atoms differ, the largest is given. An NQR line leaves out the hyperfine field of that order, which would split it.", "The remaining notes are on the crystal's structure and ground state.", "r²SCAN+U+rVV10 can choose the wrong magnetic order, or give one to a crystal that really has none."], "caution": "Some of these results are doubtful; see the notes after them.", "structure": {"cell": {"a": 4.027, "b": 18.831, "c": 13.098}, "sites": [["Tl", "4a", 0, 0.1327, 0], ["Tl", "4a", 0, 0.1159, 0.3699], ["Ag", "4a", 0, 0.2056, 0.702], ["Cu", "4a", 0, 0.4428, 0.1218], ["Br", "4a", 0, 0.0409, 0.7204], ["Br", "4a", 0, 0.2935, 0.3454], ["Br", "4a", 0, 0.3154, 0.0575], ["Br", "4a", 0, 0.3549, 0.6864], ["Br", "4a", 0, 0.5052, 0.9602]], "relaxed_in": "r²SCAN+U+rVV10 (U = 3 eV on Cu)", "starting_structure": "a calculated one from the Alexandria database"}, "values": {"sites": {"Tl1": {"Vzz_1e21_V_per_m2": 3.64, "asymmetry": 0.93}, "Tl2": {"Vzz_1e21_V_per_m2": -4.83, "asymmetry": 0.56}, "Ag": {"Vzz_1e21_V_per_m2": -1.41, "asymmetry": 0.63}, "Cu": {"Vzz_1e21_V_per_m2": -4.81, "asymmetry": 0.3, "Vzz_axis": "at 84° to its shortest bond (to Br)", "isotope": "63Cu", "quadrupole_coupling_size_MHz": 25.6, "highest_NQR_line_MHz": 13.0}, "Br1": {"Vzz_1e21_V_per_m2": 22.3, "asymmetry": 0.53, "isotope": "79Br", "quadrupole_coupling_size_MHz": 166, "highest_NQR_line_MHz": 86.9}, "Br2": {"Vzz_1e21_V_per_m2": -18.1, "asymmetry": 0.07, "isotope": "79Br", "quadrupole_coupling_size_MHz": 135, "highest_NQR_line_MHz": 67.5}, "Br3": {"Vzz_1e21_V_per_m2": 3.09, "asymmetry": 0.83, "isotope": "79Br", "quadrupole_coupling_size_MHz": 23.1, "highest_NQR_line_MHz": 12.8}, "Br4": {"Vzz_1e21_V_per_m2": 12.5, "asymmetry": 0.25, "isotope": "79Br", "quadrupole_coupling_size_MHz": 93.3, "highest_NQR_line_MHz": 47.1}, "Br5": {"Vzz_1e21_V_per_m2": 7.7, "asymmetry": 0.63, "isotope": "79Br", "quadrupole_coupling_size_MHz": 57.5, "highest_NQR_line_MHz": 30.6}}}, "ground_state": {"method": "r²SCAN+U+rVV10", "program": "dft", "energy_above_hull_meV_per_atom": 26, "magnetic_order": "ferromagnetic", "kind_of_order_is_decided_in_this_method": false}, "notes_on_the_results": {"notes": ["By Löwdin's projections, Cu's d orbitals hold 9.78 electrons, and dxy + dx²−y² − (dxz + dyz)/2 − dz² is −0.14, with z along the axis of Vzz. These counts move charge from anions to cations, so they compare only between sites with like neighbours, and to about 0.03 electron. A positive imbalance makes Vzz more positive, but uneven p orbitals, which aren't counted, often outweigh it.", "At Tl1, Tl2, Ag, Br1, Br2, Br3, Br4 and Br5, a coarser mesh of k-points may change the gradient by up to a quarter, or by 0.04 × 10²¹ V/m² where it is small.", "Where the asymmetry is near 1, Vzz's sign and axis say little.", "The remaining notes are on the crystal's structure and ground state.", "The crystal's relaxation moved far from the starting structure.", "The magnetic order is undecided, since the lowest states are too close to rank with confidence.", "The crystal comes out as a metal with its U, which suits insulators: a U favours moments, and an order of charges or orbitals that would open a gap can be missed."]}, "run_times": {"this_property": ["r²SCAN+U+rVV10 single point with electric field gradients, 2 runs (18 atoms, spin-polarised): 3.0 min (432 k-points) and 4.3 min (180 k-points) on 16 vCPUs (Intel Xeon).", "r²SCAN+U+rVV10 single point (18 atoms, 180 k-points, spin-polarised): 4.5 min on 16 vCPUs (Intel Xeon).", "Together these used 3.2 vCPU-hours."]}}